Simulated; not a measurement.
{"formula": "MnZrF6·5H2O", "space_group": "C2", "property": "infrared spectrum", "method": {"name": "r²SCAN+U+rVV10 (U = 1.7 eV on Mn), from the harmonic vibrations at Γ and the Born charges, with those charges from Berry phases, and with the electronic permittivity in HSE06", "program": "dft", "known_error": "In our tests of r²SCAN on 200 measured infrared and Raman lines of 41 crystals, half of the frequencies were within 1.6% and nine in ten within 7%, soft ones worst, but no intensity was compared with a measurement; none of those tests was on a magnet."}, "notes": ["In our tests HSE06's electronic permittivity was 5% below the measured one in MnO, and 7 to 25% below PBEsol+U's in four oxides.", "By symmetry, the optical modes are 67A + 68B, seen in both Raman and infrared spectra.", "Only a few kinds of bond are examined in naming a mode's motion, so it may also stretch others.", "The lines are at their harmonic, transverse frequencies. Stability away from Γ wasn't calculated. Intensities are areas, averaged over directions and for a mole of the formula as it's written. A relative one has the largest as 100. Brackets give the direction of the field that is absorbed. Only the main shares of the kinetic energy are given.", "Harmonic stretches of bonds to H lie several per cent above the real ones.", "The remaining notes are on the crystal's structure and ground state.", "In our tests on five chlorides and bromides, the gap in r²SCAN with a U was up to 1.5 eV too narrow. We have tested no fluoride, whose gap may be several eV too narrow.", "r²SCAN+U+rVV10 can choose the wrong magnetic order, or give one to a crystal that really has none."], "caution": "Some of these results are doubtful; see the notes after them.", "structure": {"cell": {"a": 15.563, "b": 7.482, "c": 8.67, "beta": 122.87}, "sites": [["Mn", "4c", 0.2284, 0.0005, 0.771], ["Zr", "2a", 0, 0.2499, 0], ["Zr", "2a", 0, 0.7515, 0], ["O", "4c", 0.1226, 0.488, 0.503], ["O", "4c", 0.1286, 0.7693, 0.7163], ["O", "4c", 0.128, 0.2261, 0.7118], ["O", "4c", 0.2061, 0.9988, 0.5087], ["O", "4c", 0.2449, 0.5004, 0.9465], ["H", "4c", 0.0659, 0.2133, 0.7157], ["H", "4c", 0.0675, 0.7906, 0.7211], ["H", "4c", 0.076, 0.4896, 0.3689], ["H", "4c", 0.1145, 0.3109, 0.6128], ["H", "4c", 0.1143, 0.6031, 0.5467], ["H", "4c", 0.1407, 0.9762, 0.3959], ["H", "4c", 0.1694, 0.6789, 0.812], ["H", "4c", 0.1943, 0.0018, 0.0613], ["H", "4c", 0.2064, 0.3931, 0.8783], ["H", "4c", 0.239, 0.4908, 0.515], ["F", "4c", 0.0097, 0.5014, 0.1435], ["F", "4c", 0.0203, 0.1839, 0.2437], ["F", "4c", 0.0248, 0.8187, 0.2484], ["F", "4c", 0.0897, 1.0003, 0.0683], ["F", "4c", 0.1501, 0.6866, 0.1136], ["F", "4c", 0.1503, 0.315, 0.1129]], "relaxed_in": "r²SCAN+U+rVV10 (U = 1.7 eV on Mn)", "starting_structure": "a calculated one from the Materials Project"}, "values": {"infrared_active_lines": 135, "strongest_line_cm-1": 3304, "its_intensity_km_per_mol": 3228, "total_intensity_km_per_mol": 19727, "highest_polar_longitudinal_frequency_cm-1": 3682, "lines": [{"frequency_cm-1": 52, "symmetry": "B (⊥ b)", "relative_intensity": 0, "raman_active": true, "kinetic_energy": "O 64%", "motion": "shifts H₂O groups"}, {"frequency_cm-1": 62, "symmetry": "A (∥ b)", "relative_intensity": 0, "raman_active": true, "kinetic_energy": "F 53%, O 35%"}, {"frequency_cm-1": 63, "symmetry": "B (⊥ b)", "relative_intensity": 0, "raman_active": true, "kinetic_energy": "O 44%, F 41%"}, {"frequency_cm-1": 70, "symmetry": "A (∥ b)", "relative_intensity": 0, "raman_active": true, "kinetic_energy": "O 58%, F 30%", "motion": "shifts H₂O groups"}, {"frequency_cm-1": 79, "symmetry": "B (⊥ b)", "relative_intensity": 0, "raman_active": true, "kinetic_energy": "O 40%, F 29%"}, {"frequency_cm-1": 86, "symmetry": "A (∥ b)", "relative_intensity": 0, "raman_active": true, "kinetic_energy": "O 59%, F 18%, Mn 16%", "motion": "shifts H₂O groups"}, {"frequency_cm-1": 97, "symmetry": "A (∥ b)", "relative_intensity": 0, "raman_active": true, "kinetic_energy": "F 60%, O 23%"}, {"frequency_cm-1": 100, "symmetry": "B (⊥ b)", "relative_intensity": 0, "raman_active": true, "kinetic_energy": "Mn 37%, O 33%"}, {"frequency_cm-1": 102, "symmetry": "A (∥ b)", "relative_intensity": 0, "raman_active": true, "kinetic_energy": "O 44%, F 22%"}, {"frequency_cm-1": 103, "symmetry": "B (⊥ b)", "relative_intensity": 0, "raman_active": true, "kinetic_energy": "F 49%, O 28%"}, {"frequency_cm-1": 113, "symmetry": "B (⊥ b)", "relative_intensity": 0, "raman_active": true, "kinetic_energy": "F 37%, O 34%"}, {"frequency_cm-1": 115, "symmetry": "A (∥ b)", "relative_intensity": 0, "raman_active": true, "kinetic_energy": "F 56%, Mn 21%"}, {"frequency_cm-1": 117, "symmetry": "B (⊥ b)", "relative_intensity": 0, "raman_active": true, "kinetic_energy": "O 60%, F 23%", "motion": "shifts H₂O groups"}, {"frequency_cm-1": 131, "symmetry": "B (⊥ b)", "relative_intensity": 0, "raman_active": true, "kinetic_energy": "F 65%, O 16%"}, {"frequency_cm-1": 133, "symmetry": "A (∥ b)", "relative_intensity": 0, "raman_active": true, "kinetic_energy": "O 41%, F 34%, Mn 18%"}, {"frequency_cm-1": 139, "symmetry": "B (⊥ b)", "relative_intensity": 1, "raman_active": true, "kinetic_energy": "F 60%, O 22%"}, {"frequency_cm-1": 143, "symmetry": "A (∥ b)", "relative_intensity": 1, "raman_active": true, "kinetic_energy": "O 42%, Mn 27%, F 22%"}, {"frequency_cm-1": 146, "symmetry": "B (⊥ b)", "relative_intensity": 0, "raman_active": true, "kinetic_energy": "F 68%, Zr 26%"}, {"frequency_cm-1": 149, "symmetry": "A (∥ b)", "relative_intensity": 0, "raman_active": true, "kinetic_energy": "O 66%, Mn 20%", "motion": "shifts H₂O groups"}, {"frequency_cm-1": 149, "symmetry": "B (⊥ b)", "relative_intensity": 0, "raman_active": true, "kinetic_energy": "O 42%, F 32%, Mn 18%"}, {"frequency_cm-1": 156, "symmetry": "B (⊥ b)", "relative_intensity": 0, "raman_active": true, "kinetic_energy": "F 43%, Zr 36%, O 16%"}, {"frequency_cm-1": 156, "symmetry": "A (∥ b)", "relative_intensity": 0, "raman_active": true, "kinetic_energy": "F 37%, O 34%, Mn 23%"}, {"frequency_cm-1": 166, "symmetry": "B (⊥ b)", "relative_intensity": 0, "raman_active": true, "kinetic_energy": "O 44%, F 42%"}, {"frequency_cm-1": 169, "symmetry": "A (∥ b)", "relative_intensity": 0, "raman_active": true, "kinetic_energy": "O 59%, F 20%", "motion": "shifts H₂O groups"}, {"frequency_cm-1": 173, "symmetry": "B (⊥ b)", "relative_intensity": 2, "raman_active": true, "kinetic_energy": "F 36%, O 36%, Mn 24%"}, {"frequency_cm-1": 177, "symmetry": "B (⊥ b)", "relative_intensity": 0, "raman_active": true, "kinetic_energy": "F 80%, Zr 16%"}, {"frequency_cm-1": 189, "symmetry": "A (∥ b)", "relative_intensity": 0, "raman_active": true, "kinetic_energy": "O 44%, F 34%"}, {"frequency_cm-1": 191, "symmetry": "A (∥ b)", "relative_intensity": 0, "raman_active": true, "kinetic_energy": "O 58%, F 27%", "motion": "shifts H₂O groups"}, {"frequency_cm-1": 192, "symmetry": "B (⊥ b)", "relative_intensity": 2, "raman_active": true, "kinetic_energy": "F 56%, O 23%"}, {"frequency_cm-1": 195, "symmetry": "A (∥ b)", "relative_intensity": 14, "raman_active": true, "kinetic_energy": "F 55%, Zr 40%"}, {"frequency_cm-1": 216, "symmetry": "B (⊥ b)", "relative_intensity": 0, "raman_active": true, "kinetic_energy": "F 53%, O 34%"}, {"frequency_cm-1": 219, "symmetry": "A (∥ b)", "relative_intensity": 0, "raman_active": true, "kinetic_energy": "O 42%, F 39%"}, {"frequency_cm-1": 224, "symmetry": "A (∥ b)", "relative_intensity": 0, "raman_active": true, "kinetic_energy": "F 72%, O 18%"}, {"frequency_cm-1": 228, "symmetry": "B (⊥ b)", "relative_intensity": 0, "raman_active": true, "kinetic_energy": "O 66%, F 16%", "motion": "shifts H₂O groups"}, {"frequency_cm-1": 231, "symmetry": "A (∥ b)", "relative_intensity": 0, "raman_active": true, "kinetic_energy": "F 50%, O 37%"}, {"frequency_cm-1": 234, "symmetry": "B (⊥ b)", "relative_intensity": 0, "raman_active": true, "kinetic_energy": "F 40%, O 27%, Zr 16%"}, {"frequency_cm-1": 235, "symmetry": "A (∥ b)", "relative_intensity": 1, "raman_active": true, "kinetic_energy": "O 42%, F 40%"}, {"frequency_cm-1": 246, "symmetry": "A (∥ b)", "relative_intensity": 2, "raman_active": true, "kinetic_energy": "O 44%, F 44%"}, {"frequency_cm-1": 248, "symmetry": "B (⊥ b)", "relative_intensity": 3, "raman_active": true, "kinetic_energy": "O 60%, F 25%", "motion": "shifts H₂O groups"}, {"frequency_cm-1": 250, "symmetry": "A (∥ b)", "relative_intensity": 0, "raman_active": true, "kinetic_energy": "O 68%, F 18%", "motion": "shifts H₂O groups"}, {"frequency_cm-1": 255, "symmetry": "B (⊥ b)", "relative_intensity": 0, "raman_active": true, "kinetic_energy": "O 57%, F 26%", "motion": "shifts H₂O groups"}, {"frequency_cm-1": 258, "symmetry": "A (∥ b)", "relative_intensity": 0, "raman_active": true, "kinetic_energy": "F 78%"}, {"frequency_cm-1": 265, "symmetry": "B (⊥ b)", "relative_intensity": 0, "raman_active": true, "kinetic_energy": "O 64%, H 20%", "motion": "shifts H₂O groups"}, {"frequency_cm-1": 271, "symmetry": "A (∥ b)", "relative_intensity": 1, "raman_active": true, "kinetic_energy": "F 42%, O 40%"}, {"frequency_cm-1": 278, "symmetry": "A (∥ b)", "relative_intensity": 3, "raman_active": true, "kinetic_energy": "F 49%, O 31%"}, {"frequency_cm-1": 282, "symmetry": "B (⊥ b)", "relative_intensity": 3, "raman_active": true, "kinetic_energy": "O 45%, F 34%"}, {"frequency_cm-1": 287, "symmetry": "B (⊥ b)", "relative_intensity": 0, "raman_active": true, "kinetic_energy": "O 74%", "motion": "shifts H₂O groups"}, {"frequency_cm-1": 293, "symmetry": "B (⊥ b)", "relative_intensity": 1, "raman_active": true, "kinetic_energy": "O 47%, F 32%"}, {"frequency_cm-1": 305, "symmetry": "A (∥ b)", "relative_intensity": 0, "raman_active": true, "kinetic_energy": "O 63%, F 20%", "motion": "shifts H₂O groups"}, {"frequency_cm-1": 308, "symmetry": "B (⊥ b)", "relative_intensity": 1, "raman_active": true, "kinetic_energy": "F 78%"}, {"frequency_cm-1": 313, "symmetry": "A (∥ b)", "relative_intensity": 0, "raman_active": true, "kinetic_energy": "O 48%, F 39%"}, {"frequency_cm-1": 321, "symmetry": "A (∥ b)", "relative_intensity": 0, "raman_active": true, "kinetic_energy": "O 47%, Zr 24%, F 19%"}, {"frequency_cm-1": 321, "symmetry": "B (⊥ b)", "relative_intensity": 2, "raman_active": true, "kinetic_energy": "O 45%, F 31%"}, {"frequency_cm-1": 329, "symmetry": "A (∥ b)", "relative_intensity": 0, "raman_active": true, "kinetic_energy": "F 43%, O 39%"}, {"frequency_cm-1": 338, "symmetry": "B (⊥ b)", "relative_intensity": 1, "raman_active": true, "kinetic_energy": "F 47%, O 35%"}, {"frequency_cm-1": 351, "symmetry": "B (⊥ b)", "relative_intensity": 0, "raman_active": true, "kinetic_energy": "F 57%, O 33%"}, {"frequency_cm-1": 360, "symmetry": "B (⊥ b)", "relative_intensity": 3, "raman_active": true, "kinetic_energy": "F 69%"}, {"frequency_cm-1": 365, "symmetry": "B (⊥ b)", "relative_intensity": 0, "raman_active": true, "kinetic_energy": "F 51%, O 35%"}, {"frequency_cm-1": 368, "symmetry": "A (∥ b)", "relative_intensity": 2, "raman_active": true, "kinetic_energy": "O 59%, F 21%", "motion": "shifts H₂O groups"}, {"frequency_cm-1": 379, "symmetry": "B (⊥ b)", "relative_intensity": 0, "raman_active": true, "kinetic_energy": "F 59%, O 24%"}, {"frequency_cm-1": 381, "symmetry": "B (⊥ b)", "relative_intensity": 0, "raman_active": true, "kinetic_energy": "F 77%, O 16%", "motion": "stretches Zr–F"}, {"frequency_cm-1": 386, "symmetry": "A (∥ b)", "relative_intensity": 7, "raman_active": true, "kinetic_energy": "O 42%, F 38%"}, {"frequency_cm-1": 392, "symmetry": "A (∥ b)", "relative_intensity": 0, "raman_active": true, "kinetic_energy": "F 68%", "motion": "stretches Zr–F"}, {"frequency_cm-1": 395, "symmetry": "A (∥ b)", "relative_intensity": 3, "raman_active": true, "kinetic_energy": "O 40%, F 34%, H 16%"}, {"frequency_cm-1": 395, "symmetry": "B (⊥ b)", "relative_intensity": 2, "raman_active": true, "kinetic_energy": "O 36%, F 36%", "motion": "stretches Mn–O"}, {"frequency_cm-1": 402, "symmetry": "A (∥ b)", "relative_intensity": 1, "raman_active": true, "kinetic_energy": "O 36%, F 33%, H 19%"}, {"frequency_cm-1": 407, "symmetry": "B (⊥ b)", "relative_intensity": 2, "raman_active": true, "kinetic_energy": "O 61%, F 15%", "motion": "shifts H₂O groups"}, {"frequency_cm-1": 441, "symmetry": "A (∥ b)", "relative_intensity": 0, "raman_active": true, "kinetic_energy": "F 82%"}, {"frequency_cm-1": 462, "symmetry": "A (∥ b)", "relative_intensity": 0, "raman_active": true, "kinetic_energy": "F 83%", "motion": "stretches Zr–F"}, {"frequency_cm-1": 464, "symmetry": "B (⊥ b)", "relative_intensity": 0, "raman_active": true, "kinetic_energy": "F 82%, Zr 16%", "motion": "stretches Zr–F"}, {"frequency_cm-1": 472, "symmetry": "A (∥ b)", "relative_intensity": 0, "raman_active": true, "kinetic_energy": "F 92%", "motion": "stretches Zr–F"}, {"frequency_cm-1": 473, "symmetry": "B (⊥ b)", "relative_intensity": 16, "raman_active": true, "kinetic_energy": "F 58%, Zr 30%", "motion": "stretches Zr–F"}, {"frequency_cm-1": 485, "symmetry": "B (⊥ b)", "relative_intensity": 2, "raman_active": true, "kinetic_energy": "F 53%, H 23%, Zr 21%", "motion": "stretches Zr–F"}, {"frequency_cm-1": 488, "symmetry": "A (∥ b)", "relative_intensity": 0, "raman_active": true, "kinetic_energy": "F 87%", "motion": "stretches Zr–F"}, {"frequency_cm-1": 505, "symmetry": "B (⊥ b)", "relative_intensity": 20, "raman_active": true, "kinetic_energy": "F 75%, Zr 17%", "motion": "stretches Zr–F"}, {"frequency_cm-1": 521, "symmetry": "A (∥ b)", "relative_intensity": 0, "raman_active": true, "kinetic_energy": "H 90%", "motion": "turns H₂O groups"}, {"frequency_cm-1": 538, "symmetry": "B (⊥ b)", "relative_intensity": 0, "raman_active": true, "kinetic_energy": "H 84%", "motion": "turns H₂O groups"}, {"frequency_cm-1": 554, "symmetry": "A (∥ b)", "relative_intensity": 0, "raman_active": true, "kinetic_energy": "F 80%, H 19%", "motion": "stretches Zr–F"}, {"frequency_cm-1": 560, "symmetry": "A (∥ b)", "relative_intensity": 0, "raman_active": true, "kinetic_energy": "F 90%", "motion": "stretches Zr–F"}, {"frequency_cm-1": 577, "symmetry": "A (∥ b)", "relative_intensity": 2, "raman_active": true, "kinetic_energy": "H 86%", "motion": "turns H₂O groups"}, {"frequency_cm-1": 577, "symmetry": "B (⊥ b)", "relative_intensity": 1, "raman_active": true, "kinetic_energy": "H 93%", "motion": "turns H₂O groups"}, {"frequency_cm-1": 607, "symmetry": "B (⊥ b)", "relative_intensity": 2, "raman_active": true, "kinetic_energy": "H 92%", "motion": "turns H₂O groups"}, {"frequency_cm-1": 609, "symmetry": "A (∥ b)", "relative_intensity": 3, "raman_active": true, "kinetic_energy": "H 82%", "motion": "turns H₂O groups"}, {"frequency_cm-1": 652, "symmetry": "B (⊥ b)", "relative_intensity": 4, "raman_active": true, "kinetic_energy": "H 93%", "motion": "turns H₂O groups"}, {"frequency_cm-1": 658, "symmetry": "A (∥ b)", "relative_intensity": 0, "raman_active": true, "kinetic_energy": "H 94%", "motion": "turns H₂O groups"}, {"frequency_cm-1": 681, "symmetry": "B (⊥ b)", "relative_intensity": 5, "raman_active": true, "kinetic_energy": "H 94%", "motion": "turns H₂O groups"}, {"frequency_cm-1": 710, "symmetry": "A (∥ b)", "relative_intensity": 1, "raman_active": true, "kinetic_energy": "H 93%", "motion": "turns H₂O groups"}, {"frequency_cm-1": 740, "symmetry": "A (∥ b)", "relative_intensity": 0, "raman_active": true, "kinetic_energy": "H 95%", "motion": "turns H₂O groups"}, {"frequency_cm-1": 756, "symmetry": "B (⊥ b)", "relative_intensity": 5, "raman_active": true, "kinetic_energy": "H 94%", "motion": "turns H₂O groups"}, {"frequency_cm-1": 777, "symmetry": "A (∥ b)", "relative_intensity": 0, "raman_active": true, "kinetic_energy": "H 94%", "motion": "turns H₂O groups"}, {"frequency_cm-1": 801, "symmetry": "B (⊥ b)", "relative_intensity": 8, "raman_active": true, "kinetic_energy": "H 94%", "motion": "turns H₂O groups"}, {"frequency_cm-1": 806, "symmetry": "B (⊥ b)", "relative_intensity": 3, "raman_active": true, "kinetic_energy": "H 93%", "motion": "turns H₂O groups"}, {"frequency_cm-1": 816, "symmetry": "A (∥ b)", "relative_intensity": 0, "raman_active": true, "kinetic_energy": "H 96%", "motion": "turns H₂O groups"}, {"frequency_cm-1": 838, "symmetry": "A (∥ b)", "relative_intensity": 1, "raman_active": true, "kinetic_energy": "H 93%", "motion": "turns H₂O groups"}, {"frequency_cm-1": 842, "symmetry": "B (⊥ b)", "relative_intensity": 2, "raman_active": true, "kinetic_energy": "H 95%", "motion": "turns H₂O groups"}, {"frequency_cm-1": 849, "symmetry": "B (⊥ b)", "relative_intensity": 2, "raman_active": true, "kinetic_energy": "H 96%", "motion": "turns H₂O groups"}, {"frequency_cm-1": 863, "symmetry": "A (∥ b)", "relative_intensity": 0, "raman_active": true, "kinetic_energy": "H 96%", "motion": "turns H₂O groups"}, {"frequency_cm-1": 868, "symmetry": "B (⊥ b)", "relative_intensity": 0, "raman_active": true, "kinetic_energy": "H 96%", "motion": "turns H₂O groups"}, {"frequency_cm-1": 887, "symmetry": "A (∥ b)", "relative_intensity": 8, "raman_active": true, "kinetic_energy": "H 94%", "motion": "turns H₂O groups"}, {"frequency_cm-1": 899, "symmetry": "B (⊥ b)", "relative_intensity": 0, "raman_active": true, "kinetic_energy": "H 96%", "motion": "turns H₂O groups"}, {"frequency_cm-1": 922, "symmetry": "A (∥ b)", "relative_intensity": 0, "raman_active": true, "kinetic_energy": "H 96%", "motion": "turns H₂O groups"}, {"frequency_cm-1": 930, "symmetry": "A (∥ b)", "relative_intensity": 6, "raman_active": true, "kinetic_energy": "H 97%", "motion": "turns H₂O groups"}, {"frequency_cm-1": 944, "symmetry": "B (⊥ b)", "relative_intensity": 0, "raman_active": true, "kinetic_energy": "H 95%", "motion": "turns H₂O groups"}, {"frequency_cm-1": 1050, "symmetry": "B (⊥ b)", "relative_intensity": 1, "raman_active": true, "kinetic_energy": "H 96%", "motion": "turns H₂O groups"}, {"frequency_cm-1": 1080, "symmetry": "A (∥ b)", "relative_intensity": 0, "raman_active": true, "kinetic_energy": "H 96%", "motion": "turns H₂O groups"}, {"frequency_cm-1": 1598, "symmetry": "B (⊥ b)", "relative_intensity": 3, "raman_active": true, "kinetic_energy": "H 94%", "motion": "bends H₂O groups"}, {"frequency_cm-1": 1623, "symmetry": "A (∥ b)", "relative_intensity": 1, "raman_active": true, "kinetic_energy": "H 93%", "motion": "bends H₂O groups"}, {"frequency_cm-1": 1640, "symmetry": "B (⊥ b)", "relative_intensity": 3, "raman_active": true, "kinetic_energy": "H 93%", "motion": "bends H₂O groups"}, {"frequency_cm-1": 1641, "symmetry": "A (∥ b)", "relative_intensity": 0, "raman_active": true, "kinetic_energy": "H 93%", "motion": "bends H₂O groups"}, {"frequency_cm-1": 1645, "symmetry": "B (⊥ b)", "relative_intensity": 0, "raman_active": true, "kinetic_energy": "H 94%", "motion": "bends H₂O groups"}, {"frequency_cm-1": 1659, "symmetry": "A (∥ b)", "relative_intensity": 2, "raman_active": true, "kinetic_energy": "H 94%", "motion": "bends H₂O groups"}, {"frequency_cm-1": 1659, "symmetry": "A (∥ b)", "relative_intensity": 0, "raman_active": true, "kinetic_energy": "H 94%", "motion": "bends H₂O groups"}, {"frequency_cm-1": 1663, "symmetry": "B (⊥ b)", "relative_intensity": 3, "raman_active": true, "kinetic_energy": "H 94%", "motion": "bends H₂O groups"}, {"frequency_cm-1": 1665, "symmetry": "B (⊥ b)", "relative_intensity": 2, "raman_active": true, "kinetic_energy": "H 94%", "motion": "bends H₂O groups"}, {"frequency_cm-1": 1679, "symmetry": "A (∥ b)", "relative_intensity": 0, "raman_active": true, "kinetic_energy": "H 95%", "motion": "bends H₂O groups"}, {"frequency_cm-1": 3157, "symmetry": "B (⊥ b)", "relative_intensity": 30, "raman_active": true, "kinetic_energy": "H 94%", "motion": "stretches O–H"}, {"frequency_cm-1": 3159, "symmetry": "A (∥ b)", "relative_intensity": 11, "raman_active": true, "kinetic_energy": "H 94%", "motion": "stretches O–H"}, {"frequency_cm-1": 3238, "symmetry": "B (⊥ b)", "relative_intensity": 49, "raman_active": true, "kinetic_energy": "H 93%", "motion": "stretches O–H"}, {"frequency_cm-1": 3240, "symmetry": "A (∥ b)", "relative_intensity": 16, "raman_active": true, "kinetic_energy": "H 93%", "motion": "stretches O–H"}, {"frequency_cm-1": 3264, "symmetry": "B (⊥ b)", "relative_intensity": 40, "raman_active": true, "kinetic_energy": "H 94%", "motion": "stretches O–H"}, {"frequency_cm-1": 3265, "symmetry": "A (∥ b)", "relative_intensity": 23, "raman_active": true, "kinetic_energy": "H 94%", "motion": "stretches O–H"}, {"frequency_cm-1": 3304, "symmetry": "B (⊥ b)", "relative_intensity": 100, "raman_active": true, "kinetic_energy": "H 94%", "motion": "stretches O–H"}, {"frequency_cm-1": 3305, "symmetry": "A (∥ b)", "relative_intensity": 1, "raman_active": true, "kinetic_energy": "H 94%", "motion": "stretches O–H"}, {"frequency_cm-1": 3362, "symmetry": "A (∥ b)", "relative_intensity": 0, "raman_active": true, "kinetic_energy": "H 95%", "motion": "stretches O–H"}, {"frequency_cm-1": 3367, "symmetry": "B (⊥ b)", "relative_intensity": 11, "raman_active": true, "kinetic_energy": "H 95%", "motion": "stretches O–H"}, {"frequency_cm-1": 3385, "symmetry": "B (⊥ b)", "relative_intensity": 29, "raman_active": true, "kinetic_energy": "H 93%", "motion": "stretches O–H"}, {"frequency_cm-1": 3402, "symmetry": "A (∥ b)", "relative_intensity": 16, "raman_active": true, "kinetic_energy": "H 94%", "motion": "stretches O–H"}, {"frequency_cm-1": 3407, "symmetry": "A (∥ b)", "relative_intensity": 4, "raman_active": true, "kinetic_energy": "H 94%", "motion": "stretches O–H"}, {"frequency_cm-1": 3423, "symmetry": "B (⊥ b)", "relative_intensity": 24, "raman_active": true, "kinetic_energy": "H 95%", "motion": "stretches O–H"}, {"frequency_cm-1": 3473, "symmetry": "B (⊥ b)", "relative_intensity": 28, "raman_active": true, "kinetic_energy": "H 94%", "motion": "stretches O–H"}, {"frequency_cm-1": 3484, "symmetry": "A (∥ b)", "relative_intensity": 1, "raman_active": true, "kinetic_energy": "H 94%", "motion": "stretches O–H"}, {"frequency_cm-1": 3534, "symmetry": "B (⊥ b)", "relative_intensity": 6, "raman_active": true, "kinetic_energy": "H 94%", "motion": "stretches O–H"}, {"frequency_cm-1": 3537, "symmetry": "A (∥ b)", "relative_intensity": 14, "raman_active": true, "kinetic_energy": "H 94%", "motion": "stretches O–H"}, {"frequency_cm-1": 3667, "symmetry": "B (⊥ b)", "relative_intensity": 24, "raman_active": true, "kinetic_energy": "H 94%", "motion": "stretches O–H"}, {"frequency_cm-1": 3672, "symmetry": "A (∥ b)", "relative_intensity": 0, "raman_active": true, "kinetic_energy": "H 94%", "motion": "stretches O–H"}]}, "ground_state": {"method": "r²SCAN+U+rVV10", "program": "dft", "energy_above_hull_meV_per_atom": 0, "magnetic_order": "antiferromagnetic"}, "notes_on_the_results": {"notes": ["The Born charges, as means over directions and each element's atoms, are 2.32 for Mn, 4.52 for Zr, −1.15 for O, 0.61 for H and −1.20 for F. A line's dipole needn't follow from the mean Born charges, since their principal values run from −1.51 to −0.75 for O, from 0.24 to 1.44 for H and from −2.12 to −0.60 for F.", "The lowest vibration at Γ, at 52 cm⁻¹, is too near zero to tell whether the crystal would distort."]}, "run_times": {"this_property": ["r²SCAN+U+rVV10 finite-difference Γ-point phonons with their ground state (46 atoms, 3×3×3 k-mesh, spin-polarised): 39 min on 16 vCPUs (AMD EPYC).", "r²SCAN+U+rVV10 single point with Berry-phase polarisation, 139 runs (46 atoms, 3×3×3 k-mesh, spin-polarised): 11 to 56 s each on 16 vCPUs, summing to 44 min.", "HSE06 single point (46 atoms, 8 k-points, spin-polarised): 88 s on 16 vCPUs (Intel Xeon).", "HSE06 DFPT permittivity and Born charges with their ground state (46 atoms, 8 k-points, further k-points of its own for the field's response, spin-polarised): 16 min on 32 vCPUs (Intel Xeon).", "Together these used 31 vCPU-hours."]}}